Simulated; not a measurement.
{"formula": "C11H9NO2Se", "space_group": "P-1", "property": "effective masses", "method": {"name": "r²SCAN+rVV10 without spin–orbit coupling or phonons, as the bare bands' conductivity masses, averaged over each edge's carriers at 300 K", "program": "The DFT code and BoltzTraP2 26.3.1"}, "notes": ["A carrier's mass is the harmonic mean over directions.", "The distance to the next band is the least at one k-point, among the states within 0.1 eV of the edge.", "Coordinates of k are in the reciprocal axes of the conventional cell.", "The remaining notes are on the crystal's structure and ground state.", "In a crystal of molecules, the gap in r²SCAN+rVV10 was typically 35 to 45% narrower than by G₀W₀ in our tests."], "structure": {"cell": {"a": 6.042, "b": 7.715, "c": 11.147, "alpha": 80.52, "beta": 82.81, "gamma": 75.66}, "sites": [["C", "2i", 0.0351, 0.2598, 0.0989], ["C", "2i", 0.0924, 0.7548, 0.1264], ["C", "2i", 0.1359, 0.1764, 0.8958], ["C", "2i", 0.1977, 0.184, 0.0107], ["C", "2i", 0.1925, 0.6732, 0.9262], ["C", "2i", 0.2388, 0.6174, 0.6091], ["C", "2i", 0.2587, 0.6806, 0.0399], ["C", "2i", 0.3204, 0.7729, 0.5997], ["C", "2i", 0.3818, 0.4506, 0.6467], ["C", "2i", 0.4015, 0.5449, 0.3282], ["C", "2i", 0.4571, 0.2418, 0.3719], ["H", "2i", 0.0866, 0.2649, 0.1876], ["H", "2i", 0.0666, 0.6244, 0.5876], ["H", "2i", 0.2128, 0.905, 0.5721], ["H", "2i", 0.2618, 0.1181, 0.8264], ["H", "2i", 0.3189, 0.6166, 0.8567], ["H", "2i", 0.3733, 0.1284, 0.0326], ["H", "2i", 0.3276, 0.3253, 0.6536], ["H", "2i", 0.4362, 0.631, 0.06], ["H", "2i", 0.3886, 0.1233, 0.3762], ["O", "2i", 0.0401, 0.1955, 0.6235], ["O", "2i", 0.3385, 0.9269, 0.2627], ["N", "2i", 0.3174, 0.4012, 0.3355], ["Se", "2i", 0.1876, 0.7753, 0.2808]], "relaxed_in": "r²SCAN+rVV10", "starting_structure": "a measured one from the Crystallography Open Database"}, "values": {"electron_mass_mₑ": 8.2, "electron_masses_by_direction_mₑ": {"at 21° from [1−10]": 6.2, "at 16° from [1−11]": 7.7, "at 6° from [110]": 14}, "electron_density_of_states_mass_mₑ": 7.7, "effective_density_of_conduction_states_at_300_K_per_cm3": 5.4e+20, "conduction_bottom_at": "near k = (−0.26, 0.28, 0.32)", "distance_to_the_next_conduction_band_eV": 0.04, "hole_mass_mₑ": 4.7, "hole_masses_by_direction_mₑ": {"at 3° from a": 1.8, "at 3° from the normal to the ab plane": 24, "at 9° from the normal to the ac plane": 30}, "hole_density_of_states_mass_mₑ": 7.4, "effective_density_of_valence_states_at_300_K_per_cm3": 5e+20, "valence_top_at": "zone-boundary point k = (0.5, 0, 0.5)", "distance_to_the_next_valence_band_eV": 0.0}, "ground_state": {"method": "r²SCAN+rVV10", "program": "dft", "energy_above_hull_meV_per_atom": 368, "magnetic_order": "none"}, "notes_on_the_results": {"on_the_method": {"known_error": "We have no test on crystals of molecules or on bands as narrow as its electrons' and holes', whose masses depend strongly on the functional, and whose real carriers often hop as small polarons."}}, "run_times": {"this_property": ["r²SCAN+rVV10 single point with band energies, 6 runs (48 atoms, 24 k-points): from 6 s (bands at 2 k-points) to 58 s (bands at 320 k-points) on 16 vCPUs, summing to 2.7 min.", "BoltzTraP2, band interpolation and Boltzmann transport (48 atoms, 9 bands, 326 irreducible k-points): 4 s on 4 vCPUs (AMD EPYC).", "Together these used 44 vCPU-minutes."]}}